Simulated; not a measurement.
{"formula": "MgCdPu2O8", "space_group": "Cmmm", "property": "magnetic ground state among collinear orders", "method": {"name": "r²SCAN+U (U = 1 eV on Pu)", "program": "dft", "known_error": "Our tests don't give its error for the magnetic order of a compound of Np or Pu, and it can choose the wrong order, or give one to a crystal that really has none."}, "notes": ["The moments are spins alone, and a site's is that within a sphere whose radius is about 0.4 of its atom's shortest bond.", "A label such as O1 counts that element's sites, in the structure's order.", "The values with spin–orbit coupling rest on a further run, with no atom moved and the spins started along c. All the others leave it out. A small change in an actinide's spin doesn't show that the coupling matters little.", "The moments on plutonium are the spins alone, without the orbital moment, which opposes the spin and is usually as large or larger. The real moments on plutonium, and their order, may be quite different, or they may vanish."], "caution": "Some of these results are doubtful; see the notes after them.", "structure": {"cell": {"a": 6.613, "b": 6.822, "c": 6.969}, "sites": [["Mg", "2a", 0, 0, 0], ["Cd", "2d", 0, 0, 0.5], ["Pu", "4l", 0, 0.5, 0.2446], ["O", "4i", 0, 0.3048, 0], ["O", "4j", 0, 0.3157, 0.5], ["O", "8o", 0.2129, 0, 0.2345]], "relaxed_in": "r²SCAN+U (U = 1 eV on Pu)", "starting_structure": "a calculated one from the Alexandria database"}, "values": {"magnetic_order": "antiferromagnetic", "kind_of_order_is_decided_in_this_method": true, "net_moment_μB_per_formula_unit": 0.0, "site_moments_μB": {"Pu": [1.98, -1.98], "O1": [0.1, -0.1], "O2": [0.09, -0.09], "O3": [0.13, -0.13]}, "with_spin_orbit": {"sizes_of_spin_moments_μB": {"Pu": 1.81}}, "without_it_on_the_same_k_points": {"sizes_of_spin_moments_μB": {"Pu": 1.98}}, "list_of_orders": [{"order": "the ground state's order (spins opposed in none of the Pu–Pu pairs at 3.41 Å, none at 4.72 Å, all at 4.78 Å and all at 6.61 Å)", "energy_meV_per_magnetic_atom": -2.5}, {"order": "spins opposed in none of the Pu–Pu pairs at 3.41 Å, half at 4.72 Å, half at 4.78 Å and all at 6.61 Å", "energy_meV_per_magnetic_atom": -2.4}, {"order": "spins opposed in none of the Pu–Pu pairs at 3.41 Å, all at 4.72 Å, none at 4.78 Å and all at 6.61 Å", "energy_meV_per_magnetic_atom": -2.2}, {"order": "parallel spins", "energy_meV_per_magnetic_atom": 0}, {"order": "spins opposed in all of the Pu–Pu pairs at 3.41 Å, none at 4.72 Å, all at 4.78 Å and all at 6.61 Å", "energy_meV_per_magnetic_atom": 30}]}, "ground_state": {"method": "r²SCAN+U", "program": "dft", "energy_above_hull_meV_per_atom": 80}, "notes_on_the_results": {"notes": ["By their coarse meshes of k-points, the list's energies can be several meV off.", "Spins are parallel out to 3.56 Å, and opposed in half of the Pu–Pu pairs at 4.75 Å and in half at 5.85 Å. The spins form alternating (110) layers, 4.7 Å apart.", "This is the lowest state found from 19 collinear starts. The list's distances and energies, per Pu, are from rougher runs with fewer k-points, on the structure relaxed from parallel spins. With the full k-points, and relaxed only where that promised a gain, this state lies 2.5 meV per Pu below parallel spins. Relaxing this order promised next to no gain, so its structure is the one to which the parallel start relaxed. The list leaves out further states, from +0.1 up.", "An order of the f orbitals strains the crystal by up to 0.7% and shifts atoms by up to 0.06 Å, which is averaged out in the structure that is given.", "The electrons with a U may settle in several states, and this is the lowest that a search found in this cell. The orbitals with a U have less symmetry than the starting structure, and the atoms were free to follow. A run that starts from free atoms' orbitals, with high parallel spins, ends instead in another insulating state. That lies 11 meV per atom above the lowest state that a search of the orbitals finds, with both on a starting guess that a learned potential had relaxed and DFT hadn't."]}}